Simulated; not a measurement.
{"formula": "MgCdO2", "space_group": "Cm", "property": "spin–orbit splittings at the band edges", "method": {"name": "r²SCAN with spin–orbit coupling", "program": "dft", "known_error": "In our tests on 11 semiconductors with no atom heavier than tellurium, r²SCAN's split-off energies were typically 5% under the measured ones (in Carrier and Wei, arXiv:cond-mat/0403409), while its gaps are usually too narrow, and its spin splittings have had only one test against measurement (Sakano et al., arXiv:1205.3005)."}, "notes": ["The bands, and so the gap, were made self-consistent with spin–orbit coupling, with no atom moved.", "The remaining notes are on the crystal's structure and ground state.", "The gap of an oxide of Zn, Cd, In or tetravalent Sn in r²SCAN is often half the real one."], "caution": "The crystal's structure or ground state is in some doubt; see the notes after the results.", "values": {"r²SCAN_gap_without_the_coupling_eV": 1.46, "r²SCAN_gap_with_the_coupling_eV": 1.46, "valence_top_at": "Γ", "conduction_bottom_at": "Γ", "valence_spin_splitting_meV": 0, "valence_spin_splitting_coefficient_α_eV_Å": 0.08, "conduction_spin_splitting_meV": 0, "conduction_spin_splitting_coefficient_α_eV_Å": "under 0.05"}, "structure": {"cell": {"a": 11.229, "b": 3.363, "c": 5.952, "beta": 99.67}, "sites": [["Mg", "2a", 0, 0, 0], ["Mg", "2a", 0.2581, 0, 0.7583], ["Cd", "2a", 0.5074, 0, 0.5137], ["Cd", "2a", 0.7488, 0, 0.2342], ["O", "2a", 0.0811, 0, 0.7308], ["O", "2a", 0.3088, 0, 0.4593], ["O", "2a", 0.549, 0, 0.1668], ["O", "2a", 0.8222, 0, 0.9148]], "relaxed_in": "r²SCAN", "starting_structure": "a calculated one from the Alexandria database"}, "ground_state": {"method": "r²SCAN", "program": "dft", "energy_above_hull_meV_per_atom": 121, "magnetic_order": "none"}, "notes_on_the_results": {"notes": ["Without the coupling, neither edge is a threefold level that lies clear of the other bands, so no split-off energy is given.", "Spins at the valence edge: the band's two branches lie within 1 meV of each other. Near Γ they part by 2αk, with a linear coefficient α of 0.08 eV Å along [0 1 0] and next to nothing across it. The spins keep mostly to one axis, roughly along [3 0 −2]. Their component along it makes up 98% of their squared length, with each direction of k weighted by its splitting squared. Rashba's pattern makes up 62% of the spins' squared length, with the same weights.", "Spins at the conduction edge: the band's two branches lie within 1 meV of each other. Near Γ they have no splitting that is linear in k, or one with a coefficient under 0.05 eV Å. The fit gives about 0.014, which is too small to be resolved here.", "The remaining notes are on the crystal's structure and ground state.", "Another structure of this formula, one from OQMD in space group R-3m, lies 62 meV per atom below the crystal."]}, "run_times": {"this_property": ["r²SCAN+SOC single point with band energies (8 atoms, 80 k-points, with a search for the band edges over many further k-points): 14 s on 16 vCPUs (AMD EPYC)."]}}